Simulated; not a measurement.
{"formula": "K2SrNb6Cl18", "space_group": "R-3", "property": "spin–orbit splittings at the band edges", "method": {"name": "r²SCAN with spin–orbit coupling", "program": "dft", "known_error": "In our tests on 11 semiconductors with no atom heavier than tellurium, r²SCAN's split-off energies were typically 5% under the measured ones (in Carrier and Wei, arXiv:cond-mat/0403409), while its gaps are usually too narrow, and its spin splittings have had only one test against measurement (Sakano et al., arXiv:1205.3005)."}, "notes": ["The bands, and so the gap, were made self-consistent with spin–orbit coupling, with no atom moved.", "The crystal has an inversion, which with time reversal keeps every level twofold, so no band's spins are split.", "Coordinates of k are in the reciprocal axes of the conventional cell.", "The remaining notes are on the crystal's structure and ground state.", "The gap of a halide in r²SCAN is typically 25 to 35% too narrow, by our tests."], "values": {"r²SCAN_gap_without_the_coupling_eV": 1.19, "r²SCAN_gap_with_the_coupling_eV": 1.18, "valence_top_at": "zone-boundary point k = (0, 0, 1.5)", "conduction_bottom_at": "near k = (0.21, −0.13, 0.83)", "valence_spin_splitting_meV": 0, "valence_spin_splitting_coefficient_α_eV_Å": 0, "conduction_spin_splitting_meV": 0, "conduction_spin_splitting_coefficient_α_eV_Å": 0}, "structure": {"cell": {"a": 9.397, "c": 26.126}, "sites": [["K", "6c", 0, 0, 0.2777], ["Sr", "3a", 0, 0, 0], ["Nb", "18f", 0.029, 0.1924, 0.5455], ["Cl", "18f", 0.0341, 0.2255, 0.3917], ["Cl", "18f", 0.0425, 0.2758, 0.937], ["Cl", "18f", 0.0727, 0.248, 0.1667]], "relaxed_in": "r²SCAN", "starting_structure": "a measured one from the Crystallography Open Database"}, "ground_state": {"method": "r²SCAN", "program": "dft", "energy_above_hull_meV_per_atom": 0, "magnetic_order": "none"}, "notes_on_the_results": {"notes": ["Without the coupling, neither edge is a threefold level that lies clear of the other bands, so no split-off energy is given."]}, "run_times": {"this_property": ["r²SCAN+SOC single point with band energies (27 atoms, 16 k-points, with a search for the band edges over many further k-points): 23 s on 16 vCPUs (AMD EPYC)."]}}